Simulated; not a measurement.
{"formula": "MgZnGe", "space_group": "Pnma", "property": "Bader charges", "method": {"name": "r²SCAN, with Bader's analysis of the density", "program": "our DFT code", "known_error": "In our tests on over 100 crystals, our DFT code's and VASP's mean charges of an element differed by 0.01 e in the median, and by about 0.3 e at most, in perchlorates, where our DFT code's match a calculation with all the electrons."}, "notes": ["A Bader charge is not an oxidation state: in a salt it's usually smaller, and in an alloy it also counts how the atoms share the space.", "Our own script averages the atoms' charges, and gives any maximum of the density on a bond between two like atoms of a non-metal or metalloid to those atoms.", "Electrons between the atoms, as in an electride, count as an atom's unless the density has a maximum there."], "values": {"mean_charges_e": {"Mg": 1.6, "Zn": 0.06, "Ge": -1.66}, "mean_basin_volumes_Å3": {"Mg": 6.7, "Zn": 16.3, "Ge": 29.9}}, "structure": {"cell": {"a": 6.913, "b": 4.058, "c": 7.538}, "sites": [["Mg", "4c", 0.0351, 0.25, 0.1711], ["Zn", "4c", 0.1307, 0.25, 0.5548], ["Ge", "4c", 0.2536, 0.25, 0.8716]], "relaxed_in": "r²SCAN", "starting_structure": "a calculated one from the Alexandria database"}, "ground_state": {"method": "r²SCAN", "program": "our DFT code", "energy_above_hull_meV_per_atom": 35, "magnetic_order": "none"}, "run_times": {"this_property": ["Our DFT code, r²SCAN single point with Bader charges (12 atoms, 450 k-points): 14 s on 16 vCPUs (AMD EPYC)."]}}